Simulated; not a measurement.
{"formula": "BaAl2Sb2O7", "space_group": "R32", "property": "band gap", "method": {"name": "HSE06, without phonons or spin–orbit coupling, but for the values that name the coupling", "program": "dft"}, "notes": ["HSE06's band edges were sought on its k-mesh, at points where the ground state's bands lie at or near their edges, and where its own levels pointed to a narrower gap. So a place that symmetry doesn't fix is usually taken from those bands, and is only rough.", "The change that spin–orbit coupling makes to the gap is from HSE06 made self-consistent with it.", "Coordinates of k are in the reciprocal axes of the conventional cell."], "structure": {"cell": {"a": 5.46, "c": 24.023}, "sites": [["Ba", "3a", 0, 0, 0], ["Al", "6c", 0, 0, 0.4286], ["Sb", "6c", 0, 0, 0.2205], ["O", "3b", 0, 0, 0.5], ["O", "18f", -0.0001, 0.5901, 0.0691]], "relaxed_in": "r²SCAN", "starting_structure": "a calculated one from the Materials Project"}, "values": {"band_gap_eV": 4.44, "gap_type": "indirect", "valence_top_at": "Γ", "conduction_bottom_at": "near k = (0.34, 0.34, 0)", "least_direct_gap_eV": 4.75, "least_direct_gap_at": "near k = (0.32, 0.34, 0.75)", "band_gap_with_spin_orbit_eV": 4.43, "least_direct_gap_with_spin_orbit_eV": 4.73}, "ground_state": {"method": "r²SCAN", "program": "dft", "energy_above_hull_meV_per_atom": 1, "band_gap_eV": 3.78, "band_gap_with_spin_orbit_eV": 3.77, "magnetic_order": "none"}, "notes_on_the_results": {"on_the_method": {"known_error": "In our tests on crystals other than halides to which it gave 4 to 6 eV, HSE06 missed 14 measured band gaps by 0.4 eV on average, nearly always too narrow, and 28 edges of absorption by as much, either way."}}, "run_times": {"this_property": ["HSE06 single point with band energies, 2 runs (12 atoms, bands at 2 k-points): 23 s (36 k-points) and 34 s (25 k-points) on 16 vCPUs.", "HSE06+SOC single point with band energies (12 atoms, 25 k-points, bands at 2 k-points): 1.7 min on 16 vCPUs (AMD EPYC).", "Together these used 43 vCPU-minutes."]}}